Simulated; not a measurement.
{"formula": "Na2PuSbSe4", "space_group": "P2/m", "property": "Bader charges", "method": {"name": "r²SCAN+rVV10, with Bader's analysis of the density", "program": "our DFT code", "known_error": "In our tests on over 100 crystals, our DFT code's and VASP's mean charges of an element differed by 0.01 e in the median, and by about 0.3 e at most, in perchlorates, where our DFT code's match a calculation with all the electrons."}, "notes": ["Sites are numbered by element in the order of the structure's list, and are given only where an element's atoms differ by 0.05 e or more.", "A Bader charge is not an oxidation state: in a salt it's usually smaller, and in an alloy it also counts how the atoms share the space.", "Our own script averages the atoms' charges, and gives any maximum of the density on a bond between two like atoms of a non-metal or metalloid to those atoms.", "The values leave out spin–orbit coupling.", "The remaining notes are on the crystal's structure and ground state.", "A partly filled 5f shell has several states in r²SCAN, and a calculation can end in one that is up to 0.1 eV per atom above the lowest, with another gap and another ranking of the magnetic orders.", "r²SCAN puts the filled 5f levels of plutonium too high and the empty ones too low, so the real gap may be much wider than r²SCAN's.", "The ground state leaves out spin–orbit coupling, which may narrow its gap.", "r²SCAN+rVV10 can choose the wrong magnetic order, or give one to a crystal that really has none."], "caution": "The crystal's structure or ground state is in some doubt; see the notes after the results.", "values": {"mean_charges_e": {"Na": 0.86, "Pu": 1.72, "Sb": 1.08, "Se": -1.13}, "charges_of_unlike_sites_e": {"Se1": -1.18, "Se2": -1.08}, "mean_basin_volumes_Å3": {"Na": 9.6, "Pu": 21.5, "Sb": 22.1, "Se": 36.1}}, "structure": {"cell": {"a": 7.262, "b": 4.163, "c": 7.273, "beta": 109.34}, "sites": [["Na", "1a", 0, 0, 0], ["Na", "1e", 0.5, 0.5, 0], ["Pu", "1f", 0, 0.5, 0.5], ["Sb", "1g", 0.5, 0, 0.5], ["Se", "2m", 0.2492, 0, 0.7352], ["Se", "2n", 0.2583, 0.5, 0.2625]], "relaxed_in": "r²SCAN+rVV10", "starting_structure": "a calculated one from the Alexandria database"}, "ground_state": {"method": "r²SCAN+rVV10", "program": "our DFT code", "energy_above_hull_meV_per_atom": 14, "magnetic_order": "ferromagnetic", "kind_of_order_is_decided_in_this_method": false}, "notes_on_the_results": {"notes": ["The remaining notes are on the crystal's structure and ground state.", "The ground state's moments on plutonium are the spins alone, without the orbital moments that spin–orbit coupling brings. The real moments on plutonium, and their order, may be quite different, or they may vanish.", "The magnetic order is undecided, since the lowest states are too close to rank with confidence.", "The gap depends on the order: in r²SCAN+rVV10 and on the same k-points, another state, with opposed spins and no net moment, has a gap that is 0.09 eV wider."]}, "run_times": {"this_property": ["Our DFT code, r²SCAN+rVV10 single point with Bader charges (8 atoms, 224 k-points, spin-polarised): 1.9 min on 16 vCPUs (Intel Xeon)."]}}